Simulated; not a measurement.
{"property": "core-level binding energies and their shifts (XPS)", "surface": "α-cristobalite SiO₂(101) with 4.9 single silanols per nm²", "species": "What this step leaves on the surface.", "step": "Co-reactant's ligand exchange, on α-cristobalite SiO₂(101) with 4.9 single silanols per nm²: first W(NtBu)₂(NMe₂)₂ binds at O–H and loses NMe₂ as HNMe₂; and in this step H₂O replaces the grafted group's NMe₂ with OH, releasing HNMe₂", "equation": "O–W(NtBu)₂(NMe₂)* + H₂O → O–W(NtBu)₂(OH)* + HNMe₂", "notation": "A star marks what is bound to the surface. The atoms before a grafted atom count the surface's hydrogens that its ligands have taken, and it may be bonded to more. NtBu is tert-butylimido and NMe₂ is dimethylamido.", "molecules": ["W(NtBu)₂(NMe₂)₂, bis(tert-butylimido)bis(dimethylamido)tungsten (BTBMW)", "H₂O, water", "HNMe₂, dimethylamine"], "structure_from": "r²SCAN+rVV10 in our DFT code relaxed it, after a search with a learned potential. In that functional the step's energy is -0.03 eV, where a negative one is downhill. That doesn't show that the step occurs, and the product may have lower forms.", "series": ["Core levels after a step on several surfaces: first W(NtBu)₂(NMe₂)₂ binds at X–H and loses NMe₂ as HNMe₂; and in this step H₂O replaces the grafted group's NMe₂ with OH, releasing HNMe₂, changing the surface", "Core levels after a step on α-cristobalite SiO₂(101) with 4.9 single silanols per nm²: first M(NtBu)₂(NMe₂)₂ binds at O–H and loses NMe₂ as HNMe₂; and in this step H₂O replaces the grafted group's NMe₂ with OH, releasing HNMe₂, changing the central atom M", "Core levels after a step on α-cristobalite SiO₂(101) with 4.9 single silanols per nm²: first W(NtBu)₂(NMe₂)₂ binds at O–H and loses NMe₂ as HNMe₂; and in this step HY replaces the grafted group's NMe₂ with Y, releasing HNMe₂, changing the molecule HY"], "slab": "The slab was cut from the bulk crystal, with two sheets of tetrahedra. Its lowest layers are held at the bulk's places, and their cut bonds are capped with H. Its top was annealed with the learned potential PET-MAD-S 1.6, and r²SCAN+rVV10 then chose among several forms. Here its cell has 65 O, 32 Si, 34 H, W, 8 C and 2 N in all, on 1.63 nm², which makes 0.61 of the added species per nm².", "definition": "A binding energy is the energy that takes one electron out of that atom's core shell, with the other electrons relaxed and the nuclei held, as in the main line of an X-ray photoelectron spectrum (XPS). It counts from the clean face's vacuum level, with the substrate's own lines held where they are on the clean face, as spectra are aligned in practice. A measured spectrum counts from the sample's Fermi level, and so lies several eV lower, so it's the distances between the lines here, the substrate's included, that compare with one. A shift is this line less the other, so that a positive one is a higher binding energy. Its initial-state part is the change in the depth of the shell's Kohn–Sham level without a hole, and its final-state part is the rest, which is negative where the hole is better screened. Satellites, multiplets and vibrations are left out.", "method": "Plane-wave PAW DFT in VASP 6.6.1, in r²SCAN, HSE06 and PBEsol, all on that one structure, with a cutoff of 450 eV, real-space projectors, Gaussian smearing of 0.05 eV, the Γ point, and the Coulomb kernel cut off across the vacuum. The PAW files are O, Si_GW, H, W_sv_GW, C and N_GW. Each energy is the difference of two self-consistent total energies, with and without the hole (ΔSCF). The hole is spherical and has no spin, and the rest of the core is frozen. The runs have no spin. The electron leaves the slab. Our own classical correction turns the thin slab, with a hole in every cell, into a thick solid with one hole. It treats the hole as a charge in a layered dielectric (after Komsa and Pasquarello, Phys. Rev. Lett. 110, 095505, 2013), whose permittivity is the slab's own answer to a field in r²SCAN. With a hole the bands' fillings are held, with few or no empty bands, so VASP's warnings of too few bands and of their order are expected. The energy is minimised until a step gains under 3 meV, or for at most 16 steps (twice, if those still gain over 30), in PBEsol from the ground state's orbitals, and then in each other functional from the last one's. That aims at the state which grows out of the ground state, though where the hole pulls an empty level down, electrons can drift into it. Charges are Bader's, from critic2, and count the hole's own. They're only a rough guide to a shift, since a hole makes its atom's basin swell, and the border between two atoms of one element moves easily. So a species' gain of Bader electrons overstates what the hole draws from the slab, most of all where its atom is bonded to the surface. A bond here is a distance within about 0.4 Å of the sum of two covalent radii.", "scale": "The calculation gives only differences, so each functional is made to match one measured line of each element, which no shift depends on: W 4f7/2 at 31.4 eV from the Fermi level in tungsten (as given by the X-Ray Data Booklet), with HSE06 made to match r²SCAN on a smaller cell of it; O 1s at 539.9 eV in H2O gas (as given by Ozaki et al., 2016); N 1s at 405.52 eV in NH3 gas (as given by Jana and Herbert, 2023); C 1s at 290.84 eV in CH4 gas (as given by Wang and Chong, 2025); Si 2p3/2 at 107.1 eV in SiH4 gas (our estimate from the 107.3 eV that Ozaki et al., 2016 give for Si 2p, which we take for the doublet's centre).", "known_errors": "Our lab check was on OH, water and small molecules on oxides, half of them on TiO₂. r²SCAN missed 14 measured shifts between two lines of one element in one sample by 0.30 eV on average, or 11% of their mean size (HSE06 by 0.31 eV and PBEsol by 0.29 eV), and by 1.1 at most, and had the right sign in 14 of the 14 of 0.2 eV or more. It missed 4 distances between lines of unlike elements by 0.34 eV on average, or 0.16% (HSE06 by 0.26 eV and PBEsol by 0.53 eV), and by 0.5 at most. That met our own marks. It had no case like this one, with such a species on this sort of substrate, so these values' errors may be larger. A transition metal's own line in a compound is less sure: r²SCAN missed 6 measured shifts of Ti, Cr, Fe and Co between gases by 0.45 eV on average, or 18% (HSE06 by 0.30 eV). The scale of W is set in a metallic crystal, and carries over to other materials less well. On such scales r²SCAN's binding energies of gases were off from measurements by -0.1 to +0.1 eV for Sn, -1.2 to -0.3 eV for Ti, -1.1 to -0.3 eV for Cr, +0.3 to +0.4 eV for Fe and +0.2 to +0.9 eV for Co (at most 0.3%), and no other element was tested. A distance between such a line and another element's has that error too, and shifts between like compounds should be surer. On the molecules by which we chose the PAW files, r²SCAN's shifts differed on average from those of all-electron PySCF, whose whole core relaxes, by 0.07 eV for W (1%; 4 molecules; 0.03 eV in the final-state part alone), 0.03 eV for O (2%; 8 molecules; 0.05 eV in the final-state part alone), 0.04 eV for N (1%; 8 molecules; 0.02 eV in the final-state part alone), 0.05 eV for C (1%; 10 molecules; 0.03 eV in the final-state part alone) and 0.18 eV for Si (7%; 6 molecules; 0.11 eV in the final-state part alone). In tests on a few insulators and semiconductors, a line moved by 0.03 eV on average and 0.16 at most with the holes twice as far apart, at the same coverage (21 holes, in PBEsol); by 0.03 eV on average and 0.10 at most with a thicker slab (9 holes, in PBEsol); by 0.01 eV on average and 0.08 at most with a finer k-mesh (15 holes, in PBEsol); by 0.03 eV on average and 0.13 at most with a cutoff of 600 eV and exact projectors (9 holes, in r²SCAN). Between our thin slabs of one compound, the distance of the substrate's own lines from each other varies by up to about 0.4 eV (0.7 in SrTiO₃). No shift of a surface species from a free molecule was checked against measurements, and such a one also has the error of the face's vacuum level. The lines are for this coverage, and include the field of the species in the other cells. In three PBEsol tests outside metals, a quarter of the coverage moved a line by 0.14 to 0.37 eV, or 14 to 27% of the species' change to the vacuum level. A line also depends on its structure: bonds 0.02 Å shorter moved one molecule's Hf 4f by 0.22 eV.", "substrate": {"about": "Its own lines are of a hole on one atom near the clean slab's middle, which is only 4 Å under its outermost atoms, moved by their initial-state shifts to the mean of that element's atoms there.", "binding_energy_eV": {"Si 2p3/2": {"r²SCAN": 108.64, "HSE06": 108.69, "PBEsol": 108.4}, "O 1s": {"r²SCAN": 537.97, "HSE06": 537.95, "PBEsol": 537.94}}, "electronic_permittivity_in_the_slab's_middle_in_r²SCAN": 2.2, "change_of_the_vacuum_level_from_the_clean_face's_in_r²SCAN_eV": -0.34}, "lines": [{"line": "W 4f7/2", "atom": "W1", "which_is": "W in C8H19N2OW, bonded to 2 N and O, and to O of the surface", "atoms_like_it_with_itself": 1, "bond_lengths_ang": {"N": [1.75, 1.76], "O": [1.92], "surface O": [1.89]}, "height_over_the_clean_face's_outermost_heavy_atom_ang": 1.4, "binding_energy_eV": {"r²SCAN": 39.36, "HSE06": 39.54, "PBEsol": 39.02}, "shifts": [{"from": "free W(NtBu)2(NMe2)2's W bonded to 4 N", "eV": {"r²SCAN": 1.22, "HSE06": 1.23, "PBEsol": 1.15}, "initial-state_part_in_r²SCAN_eV": 1.5, "final-state_part_in_r²SCAN_eV": -0.28}], "in_r²SCAN": {"bader_charge_without_and_with_the_hole_e": [2.56, 2.36], "species'_gain_of_bader_electrons_with_the_hole": 0.22, "correction_for_the_hole's_images_already_included_eV": 2.27}}, {"line": "O 1s", "atom": "O2", "which_is": "O in C8H19N2OW, bonded to H and W", "atoms_like_it_with_itself": 1, "bond_lengths_ang": {"H": [0.97], "W": [1.92]}, "hydrogen_bonds": ["accepted from O, 1.84 Å from the H", "donated to O, 2.17 Å from the H"], "height_over_the_clean_face's_outermost_heavy_atom_ang": 1.6, "binding_energy_eV": {"r²SCAN": 537.58, "HSE06": 537.59, "PBEsol": 537.61}, "shifts": [{"from": "the substrate's own line", "eV": {"r²SCAN": -0.39, "HSE06": -0.36, "PBEsol": -0.34}, "initial-state_part_in_r²SCAN_eV": 0.13, "final-state_part_in_r²SCAN_eV": -0.52}, {"from": "free H2O's O bonded to 2 H", "eV": {"r²SCAN": -2.32, "HSE06": -2.31, "PBEsol": -2.29}, "initial-state_part_in_r²SCAN_eV": 0.72, "final-state_part_in_r²SCAN_eV": -3.04}], "in_r²SCAN": {"bader_charge_without_and_with_the_hole_e": [-1.22, -0.8], "species'_gain_of_bader_electrons_with_the_hole": 0.15, "correction_for_the_hole's_images_already_included_eV": 2.23}}, {"line": "N 1s", "atom": "N3", "which_is": "N in C8H19N2OW, bonded to C and W", "atoms_like_it_with_itself": 2, "bond_lengths_ang": {"C": [1.44], "W": [1.75]}, "height_over_the_clean_face's_outermost_heavy_atom_ang": 2.2, "binding_energy_eV": {"r²SCAN": 402.67, "HSE06": 402.79, "PBEsol": 402.82}, "shifts": [{"from": "free W(NtBu)2(NMe2)2's N bonded to C and W", "eV": {"r²SCAN": 0.61, "HSE06": 0.66, "PBEsol": 0.54}, "initial-state_part_in_r²SCAN_eV": 0.97, "final-state_part_in_r²SCAN_eV": -0.36}], "in_r²SCAN": {"bader_charge_without_and_with_the_hole_e": [-1.2, -1.09], "species'_gain_of_bader_electrons_with_the_hole": 0.16, "correction_for_the_hole's_images_already_included_eV": 2.26}}, {"line": "C 1s", "atom": "C4", "which_is": "C in C8H19N2OW, bonded to N and 3 C", "atoms_like_it_with_itself": 2, "bond_lengths_ang": {"N": [1.44], "C": [1.53, 1.53, 1.53]}, "height_over_the_clean_face's_outermost_heavy_atom_ang": 2.7, "binding_energy_eV": {"r²SCAN": 291.15, "HSE06": 291.25, "PBEsol": 291.23}, "shifts": [{"from": "free W(NtBu)2(NMe2)2's C bonded to N and 3 C", "eV": {"r²SCAN": 0.16, "HSE06": 0.17, "PBEsol": 0.12}, "initial-state_part_in_r²SCAN_eV": 0.58, "final-state_part_in_r²SCAN_eV": -0.42}], "in_r²SCAN": {"bader_charge_without_and_with_the_hole_e": [0.45, -0.67], "species'_gain_of_bader_electrons_with_the_hole": 0.1, "correction_for_the_hole's_images_already_included_eV": 2.32}}, {"line": "C 1s", "atom": "C5", "which_is": "C in C8H19N2OW, bonded to 3 H and C", "atoms_like_it_with_itself": 6, "bond_lengths_ang": {"H": [1.09, 1.09, 1.09], "C": [1.53]}, "height_over_the_clean_face's_outermost_heavy_atom_ang": 4.0, "binding_energy_eV": {"r²SCAN": 289.93, "HSE06": 289.97, "PBEsol": 289.94}, "shifts": [{"from": "free W(NtBu)2(NMe2)2's C bonded to 3 H and C", "eV": {"r²SCAN": 0.08, "HSE06": 0.09, "PBEsol": 0.05}, "initial-state_part_in_r²SCAN_eV": 0.48, "final-state_part_in_r²SCAN_eV": -0.4}], "in_r²SCAN": {"bader_charge_without_and_with_the_hole_e": [0.07, -1.08], "species'_gain_of_bader_electrons_with_the_hole": 0.09, "range_of_the_like_atoms'_initial-state_shifts_from_this_one_eV": [-0.14, 0.02], "correction_for_the_hole's_images_already_included_eV": 2.4}}, {"line": "O 1s", "atom": "O6", "which_is": "surface O bonded to Si, and to W of the species", "atoms_like_it_with_itself": 1, "bond_lengths_ang": {"Si": [1.61], "species W": [1.89]}, "height_over_the_clean_face's_outermost_heavy_atom_ang": -0.4, "binding_energy_eV": {"r²SCAN": 537.12, "HSE06": 537.11, "PBEsol": 537.15}, "shifts": [{"from": "the substrate's own line", "eV": {"r²SCAN": -0.86, "HSE06": -0.84, "PBEsol": -0.79}, "initial-state_part_in_r²SCAN_eV": -0.04, "final-state_part_in_r²SCAN_eV": -0.82}], "in_r²SCAN": {"bader_charge_without_and_with_the_hole_e": [-1.42, -0.83], "correction_for_the_hole's_images_already_included_eV": 2.14}}], "agreement_of_the_functionals": {"shifts_whose_sign_they_agree_on": 6, "shifts_whose_sign_they_disagree_on": 0, "other_shifts_within_0.1_eV_of_zero_in_one_or_more": 1, "their_mean_span": "0.06 eV, or 7% of the shifts' mean size"}, "clean_face's_top_atoms'_binding_energies_in_r²SCAN_eV": ["O bonded to H and Si, 0.3 Å deep: 538.52", "O bonded to 2 Si, 1.3 Å deep: 538.13", "O bonded to 2 Si, 1.9 Å deep: 538.04", "O bonded to 2 Si, 2.9 Å deep: 537.98"], "structure": {"about": "In Å, with z along the outward normal. The atoms with lines are numbered, and the rest of the species and the slab's nearest atoms follow.", "cell_ang": [[12.857, 0.0, 0.0], [-2.052, 12.692, 0.0], [0.0, 0.0, 24.0]], "atoms": ["W1 0.00 0.00 0.00", "O2 1.13 1.54 0.18", "N3 -1.49 0.37 0.85", "C4 1.15 -2.63 1.32", "C5 0.30 -2.73 2.59", "O6 -0.42 -0.31 -1.82", "C -3.01 1.89 1.92", "C -2.71 0.42 1.61", "C -3.83 -0.19 0.75", "C -2.56 -0.37 2.91", "H -3.15 2.45 0.99", "H -2.20 2.33 2.48", "H -3.93 1.96 2.50", "H -3.60 -1.23 0.50", "H -4.78 -0.16 1.29", "H -3.94 0.37 -0.18", "H -1.72 0.02 3.49", "H -2.38 -1.42 2.71", "H -3.47 -0.28 3.51", "C 2.64 -2.58 1.69", "C 0.87 -3.82 0.40", "N 0.84 -1.42 0.60", "H 0.43 -1.85 3.21", "H -0.75 -2.82 2.32", "H 0.58 -3.61 3.16", "H 3.25 -2.52 0.79", "H 2.85 -1.72 2.32", "H 2.92 -3.49 2.23", "H -0.18 -3.84 0.11", "H 1.11 -4.76 0.91", "H 1.48 -3.76 -0.50", "H 2.06 1.34 -0.01", "Si -0.40 -1.02 -3.26", "H 0.17 2.81 -0.74", "O 3.34 0.08 -1.23", "H -2.85 2.70 -1.34", "O 3.64 -3.46 -1.72", "H 3.07 -0.84 -1.11", "O 0.22 0.05 -4.31", "O -1.89 -1.48 -3.68", "O 0.49 -2.36 -3.24", "H 4.55 -3.42 -1.40", "O -3.75 2.77 -1.69", "O -0.53 3.23 -1.27", "O -0.64 -4.74 -2.72", "O 1.88 -4.52 -3.42", "O 2.17 1.47 -3.14", "Si 3.51 0.66 -2.75", "O -3.20 0.74 -3.30", "O -4.35 -1.60 -2.71", "Si 1.00 1.47 -4.25", "Si 0.40 -3.92 -3.65", "Si 3.43 -4.15 -3.18", "Si -4.00 2.13 -3.17", "Si -3.36 -0.81 -3.72"]}, "run_times": ["the ground state of a slab in VASP, in PBEsol and then r²SCAN and then HSE06, with its answer to a field (142 atoms): 1,652 s on 16 vCPUs (AMD EPYC).", "a core hole of a slab in VASP, in PBEsol and then r²SCAN and then HSE06, 6 runs (142 atoms): 984 to 1,299 s each on 16 vCPUs (AMD EPYC, Intel Xeon)."]}